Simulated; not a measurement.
{"formula": "La4SbNSe2", "space_group": "Cmcm", "property": "Bader charges", "method": {"name": "r²SCAN+rVV10, with Bader's analysis of the density", "program": "our DFT code", "known_error": "In our tests on over 100 crystals, our DFT code's and VASP's mean charges of an element differed by 0.01 e in the median, and by about 0.3 e at most, in perchlorates, where our DFT code's match a calculation with all the electrons."}, "notes": ["Sites are numbered by element in the order of the structure's list, and are given only where an element's atoms differ by 0.05 e or more.", "A Bader charge is not an oxidation state: in a salt it's usually smaller, and in an alloy it also counts how the atoms share the space.", "Our own script averages the atoms' charges, and gives any maximum of the density on a bond between two like atoms of a non-metal or metalloid to those atoms.", "Electrons between the atoms, as in an electride, count as an atom's unless the density has a maximum there.", "The values leave out spin–orbit coupling."], "values": {"mean_charges_e": {"La": 1.61, "Sb": -1.78, "N": -1.69, "Se": -1.49}, "charges_of_unlike_sites_e": {"La1": 1.5, "La2": 1.74, "La3": 1.6}, "mean_basin_volumes_Å3": {"La": 24.2, "Sb": 48.5, "N": 16.6, "Se": 33.6}}, "structure": {"cell": {"a": 4.278, "b": 14.272, "c": 15.022}, "sites": [["La", "4a", 0, 0, 0], ["La", "4c", 0, 0.4207, 0.25], ["La", "8f", 0, 0.2685, 0.6306], ["Sb", "4c", 0, 0.1001, 0.25], ["N", "4c", 0, 0.8312, 0.25], ["Se", "8f", 0, 0.3639, 0.0557]], "relaxed_in": "r²SCAN+rVV10", "starting_structure": "a calculated one from the Alexandria database"}, "ground_state": {"method": "r²SCAN+rVV10", "program": "our DFT code", "energy_above_hull_meV_per_atom": 80, "magnetic_order": "none"}, "run_times": {"this_property": ["Our DFT code, r²SCAN+rVV10 single point with Bader charges (16 atoms, 192 k-points): 38 s on 16 vCPUs (Intel Xeon)."]}}